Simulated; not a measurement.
{"formula": "Ag5VS4Cl2", "space_group": "Amm2", "property": "refractive index and optical absorption", "method": {"name": "r²SCAN by independent particles, moved to HSE06's gap, without excitons, local fields, phonons or spin–orbit coupling", "program": "dft", "known_error": "In our tests on 54 crystals with direct gaps over 1.2 eV, it missed the refractive index measured below the gap by 3% on average, while Abbe numbers were about a quarter too high, and absorption near the edge was often only half the measured."}, "notes": ["The onsets share the error of HSE06's gap. In our tests on nine compounds of Cu with an early transition metal, HSE06 was usually too wide, by 0.3 eV on average, and in two such oxides of Ag it was within 0.25.", "Coordinates of k are in the reciprocal axes of the conventional cell.", "The remaining notes are on the crystal's structure and ground state.", "r²SCAN puts Cu's and Ag's filled d levels too high, so such a compound's gap is typically 0.6 to 1.1 eV too narrow, and can close."], "values": {"refractive_index_at_long_wavelengths": 2.87, "electronic_permittivity": 8.22, "refractive_index_at_589_nm": 3.54, "refractive_index_at_589_nm_by_polarisation": {"along a": 3.64, "along b": 3.21, "along c": 3.78}, "birefringence_at_long_wavelengths": 0.303, "birefringence_at_589_nm": 0.578, "abbe_number": null, "onset_of_direct_absorption_at_1_per_μm_eV": 1.25, "onset_above_band_gap_eV": 0.01, "onset_of_direct_absorption_at_10_per_μm_eV": 1.65, "direct_absorption_at_589_nm_per_μm": 26, "efficiency_of_an_ideal_solar_cell_0.5_μm_thick_by_direct_absorption_percent": 32.6}, "structure": {"cell": {"a": 7.333, "b": 11.368, "c": 6.237}, "sites": [["Ag", "2a", 0, 0, 0], ["Ag", "8f", 0.2898, 0.1813, 0.4903], ["V", "2b", 0.5, 0, 0.0601], ["S", "4c", 0.2589, 0, 0.2631], ["S", "4e", 0.5, 0.1538, 0.8526], ["Cl", "4d", 0, 0.1785, 0.7374]], "relaxed_in": "r²SCAN", "starting_structure": "a calculated one, made by putting other elements into a structure from the Materials Project or the Crystallography Open Database and relaxing it with the learned potential PET-OMat"}, "ground_state": {"method": "r²SCAN", "program": "dft", "energy_above_hull_meV_per_atom": 10, "magnetic_order": "none"}, "notes_on_the_results": {"notes": ["Every transition is moved up by 0.59 eV, which makes the least direct gap 1.25 eV, as in HSE06. That is also its band gap.", "The transition across r²SCAN's least direct gap, at the zone-boundary point k = (0, 1, 0), is weak: its Kane energy 2|p|²/m is 0.96 eV, as a mean over polarisations (0.00 along a, 2.9 along b and 0.00 along c). The first transition at that point whose mean Kane energy is 1 eV or more lies 2.20 eV higher.", "Some polarisation reaches 1 per μm at 1.25 eV, and at 1.74 eV all of them do, a spread of 0.49 eV. By axis, it is first reached at 1.56 eV along a, 1.25 eV along b and 1.74 eV along c.", "Up to 8 eV, the mean ε₂, smoothed by 0.1 eV, has peaks of 7.9 at 2.2 eV, 9.4 at 3.4 eV and 5.1 at 7.1 eV.", "Light of 589 nm lies above the direct gap, so the index there is the real part of a complex one, which we haven't tested and which can change fast with the wavelength. The mean index doesn't rise from 656 nm to 486, where it is 3.25 and 2.52, so it has no Abbe number.", "Sunlight (AM1.5G) offers 37.7 mA/cm² above the band gap of 1.25 eV, of which a film 500 nm thick on a mirror, with no reflection at its front, absorbs 37.1. With only the radiative loss of a perfect absorber with that gap, a film's efficiency would be 32.6%."]}, "run_times": {"this_property": ["HSE06 single point with band energies (12 atoms, 90 k-points, bands at 5 k-points): 36 s on 16 vCPUs (AMD EPYC).", "r²SCAN single point with independent-particle optics (12 atoms, 144 k-points, 72-point k-mesh for the optics, 128 bands, k·p interpolation between the k-points): 98 s on 4 vCPUs (Intel Xeon).", "r²SCAN single point with independent-particle optics (12 atoms, 144 k-points, 1 k-point for the optics, 23 empty bands): 57 s on 4 vCPUs (Intel Xeon).", "Together these used 20 vCPU-minutes."]}}